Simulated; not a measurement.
{"material": "amorphous Hf₀.₈Pr₀.₂O₁.₉ on GaN", "family": "amorphous insulators on GaN and silicon carbide", "design": {"channel": "GaN", "host": "Hf", "guest": "Pr", "share": 0.2, "nitrogen": 0}, "what": "one cell of amorphous Hf₀.₈Pr₀.₂O₁.₉", "formula": "Hf24Pr6O57", "method": "Quenched from the melt with the learned potential PET-MAD, which also gave the vibrations, and relaxed with its cell in r²SCAN (our DFT code). The gap with vibrations is from one snapshot, so its difference from the gap at rest is noisy. A gap is at Γ. It passes over one filled level for every 20 anions, and up to as many empty ones that are spread over fewer than ten atoms. The optical permittivity is from r²SCAN in VASP.", "check_against_measurements": {"summary": "Barriers for holes were compared with 18 photoemission values from three groups, mostly of simple oxides on GaN. A change of insulator within one group's values was 0.63 eV off, against 1.03 eV for predicting no change, but among the metal oxides alone it was hardly better than predicting no change. Barriers for electrons failed the same check (1.6 eV off, no better than no change), and oxynitrides, the interface's own dipole and the other properties are unchecked.", "properties": {"barrier for holes": {"bar": "missed, with an error in a change of 0.63 eV, where 0.5 was allowed and predicting no change gives 1.03", "least_change_taken_as_resolved": "0.65 eV"}}, "failed": {"barrier for electrons": "an error in a change of 1.63 eV, against a bar of 0.50 and 1.60 for predicting no change"}}, "known_limit": "Against 12 measured cases on GaN and SiC, ten of this method's conduction edges were within about 0.8 eV, as often high as low. MgO's was about 3 eV too low, and that of an oxide of Al and Ti 1.5 eV too high. So a change in the barrier for electrons between insulators was no better than predicting none. Where our DFT code holds a lanthanide's 4f shell in the core, it uses pslibrary's PAW files with an added f projector. That projector was set by agreement with VASP, so a repeat in VASP isn't wholly independent.", "caveats": ["The learned potential treated Pr as La. DFT has Pr with its 4f shell in the core, so the edges leave out any 4f levels.", "By our own rule, a cell is partly crystallised if its cations' strongest Bragg peak is over half a perfect crystal's. Glassy ones have 0.15 to 0.4 of it, and some lie between.", "The hybrid's gaps of these glasses can miss those of real films by about 2 eV either way. Silica's is 9.9 eV against a measured 8.9 (Afanas'ev and Stesmans, 2000), and MgO's barriers on GaN are 2.3 eV for holes and 0.1 for electrons, against a measured 1.2 and 2.8 (Supardan and colleagues, 2019)."], "quench_ps": 14.1, "partly_crystallised": false, "density_g_cm3": 8.646, "optical_permittivity_zz": 4.168, "gap_ev": {"r2scan": 4.606, "hse06": 5.648, "dielectric_dependent_pbe0": 6.308, "dielectric_dependent_pbe0_with_vibrations": 5.857}, "cations": {"Hf": {"anions_around": 6.375, "median_bond_angstrom": 2.093}, "Pr": {"anions_around": 7.5, "median_bond_angstrom": 2.486}}, "largest_force_left_ev_angstrom": 0.024, "structure_from_learned_potential": {"lattice_angstrom": [[10.518, 0.0, 0.0], [0.0, 10.518, 0.0], [0.0, 0.0, 10.518]], "sites_fractional": [["Hf", 0.7544, 0.6113, 0.3578], ["O", 0.3385, 0.169, 0.4572], ["O", 0.353, 0.5686, 0.5343], ["Hf", 0.6952, 0.9766, 0.9632], ["O", 0.1777, 0.4048, 0.4049], ["O", 0.8462, 0.226, 0.5415], ["O", 0.4533, 0.0269, 0.2354], ["O", 0.8401, 0.5881, 0.1779], ["Hf", 0.1139, 0.7953, 0.2626], ["O", 0.635, 0.1419, 0.0232], ["O", 0.3006, 0.1268, 0.9884], ["Pr", 0.4843, 0.3418, 0.5626], ["Hf", 0.9345, 0.1313, 0.692], ["O", 0.6012, 0.5461, 0.4674], ["Pr", 0.7419, 0.3072, 0.9174], ["O", 0.0353, 0.6552, 0.8744], ["O", 0.719, 0.364, 0.1394], ["Hf", 0.449, 0.6142, 0.3708], ["Hf", 0.2925, 0.0018, 0.131], ["O", 0.2953, 0.5521, 0.0472], ["Hf", 0.9207, 0.0594, 0.2205], ["Hf", 0.3782, 0.9837, 0.431], ["O", 0.7009, 0.6148, 0.8915], ["O", 0.8106, 0.6181, 0.5831], ["O", 0.8202, 0.0876, 0.845], ["Hf", 0.3611, 0.7034, 0.691], ["O", 0.1907, 0.7408, 0.601], ["O", 0.4271, 0.4556, 0.2651], ["O", 0.036, 0.4991, 0.6205], ["Hf", 0.9897, 0.9543, 0.9162], ["O", 0.5585, 0.9595, 0.8351], ["O", 0.5809, 0.1468, 0.6207], ["Hf", 0.1573, 0.5858, 0.4964], ["O", 0.9236, 0.2254, 0.0808], ["O", 0.3815, 0.9303, 0.6207], ["Pr", 0.2622, 0.0772, 0.7678], ["O", 0.2456, 0.2524, 0.2032], ["Hf", 0.8795, 0.6586, 0.9934], ["O", 0.615, 0.8516, 0.0891], ["O", 0.6044, 0.2695, 0.3899], ["O", 0.3801, 0.7451, 0.8777], ["Hf", 0.241, 0.4569, 0.2117], ["Hf", 0.1151, 0.2284, 0.0418], ["O", 0.2414, 0.6315, 0.3109], ["O", 0.5986, 0.6627, 0.2472], ["Hf", 0.1567, 0.2185, 0.4094], ["O", 0.0724, 0.4168, 0.134], ["O", 0.366, 0.2812, 0.7413], ["Hf", 0.6117, 0.8749, 0.2803], ["O", 0.7556, 0.7958, 0.3849], ["O", 0.9842, 0.921, 0.335], ["O", 0.1709, 0.8938, 0.899], ["O", 0.0963, 0.0382, 0.1127], ["O", 0.8593, 0.444, 0.3881], ["O", 0.9869, 0.2192, 0.3142], ["O", 0.2216, 0.9631, 0.3212], ["O", 0.7794, 0.9881, 0.5985], ["Pr", 0.9299, 0.8251, 0.5527], ["Hf", 0.359, 0.421, 0.8639], ["O", 0.4408, 0.8045, 0.3625], ["O", 0.0095, 0.9549, 0.714], ["Hf", 0.2054, 0.7156, 0.9598], ["Hf", 0.8932, 0.3862, 0.2013], ["O", 0.5721, 0.9777, 0.4502], ["O", 0.102, 0.1652, 0.5825], ["Hf", 0.5866, 0.954, 0.6554], ["Hf", 0.0531, 0.4712, 0.8164], ["O", 0.2377, 0.564, 0.7904], ["O", 0.8637, 0.9659, 0.0698], ["Hf", 0.657, 0.6008, 0.7058], ["O", 0.4768, 0.5354, 0.7473], ["O", 0.9053, 0.4714, 0.9468], ["O", 0.738, 0.0466, 0.2866], ["O", 0.6962, 0.4117, 0.6831], ["O", 0.5554, 0.7545, 0.6499], ["Pr", 0.5268, 0.2556, 0.1785], ["O", 0.1753, 0.3552, 0.9064], ["O", 0.0382, 0.747, 0.0947], ["O", 0.0232, 0.6819, 0.396], ["Hf", 0.7015, 0.1292, 0.4616], ["Pr", 0.5251, 0.6385, 0.0305], ["Hf", 0.8608, 0.4155, 0.5816], ["O", 0.9312, 0.3257, 0.7481], ["O", 0.8419, 0.8226, 0.8891], ["O", 0.0635, 0.1335, 0.8684], ["O", 0.2748, 0.8136, 0.1223], ["O", 0.5055, 0.4022, 0.981]]}, "structure_after_r2scan": {"lattice_angstrom": [[10.926, -0.061, 0.027], [-0.061, 10.34, 0.173], [0.027, 0.173, 10.273]], "sites_fractional": [["Hf", 0.7402, 0.6002, 0.3495], ["O", 0.3333, 0.1661, 0.4796], ["O", 0.3517, 0.5622, 0.5341], ["Hf", 0.7085, 0.9876, 0.9643], ["O", 0.1754, 0.3979, 0.4094], ["O", 0.8478, 0.2208, 0.5468], ["O", 0.4471, 0.0426, 0.2406], ["O", 0.842, 0.5943, 0.1752], ["Hf", 0.1133, 0.8102, 0.2593], ["O", 0.6265, 0.1458, 0.0126], ["O", 0.2872, 0.132, 0.9814], ["Pr", 0.4785, 0.3372, 0.5607], ["Hf", 0.9364, 0.1312, 0.7034], ["O", 0.5914, 0.5435, 0.4724], ["Pr", 0.7392, 0.3191, 0.9109], ["O", 0.0418, 0.658, 0.8776], ["O", 0.7283, 0.3619, 0.1418], ["Hf", 0.4444, 0.6101, 0.3645], ["Hf", 0.2911, 0.0199, 0.1389], ["O", 0.298, 0.5509, 0.0469], ["Hf", 0.9156, 0.0641, 0.2256], ["Hf", 0.3796, 0.9836, 0.4374], ["O", 0.7112, 0.6049, 0.8754], ["O", 0.8051, 0.6147, 0.5708], ["O", 0.7984, 0.1088, 0.831], ["Hf", 0.3619, 0.7087, 0.6806], ["O", 0.2044, 0.7493, 0.5824], ["O", 0.4164, 0.4357, 0.2843], ["O", 0.0313, 0.5131, 0.6178], ["Hf", 0.0036, 0.9332, 0.9267], ["O", 0.5991, 0.8894, 0.8465], ["O", 0.5816, 0.1406, 0.6347], ["Hf", 0.1626, 0.586, 0.4924], ["O", 0.9253, 0.2257, 0.0816], ["O", 0.3851, 0.9291, 0.6361], ["Pr", 0.2521, 0.0883, 0.7554], ["O", 0.2394, 0.2371, 0.2057], ["Hf", 0.883, 0.6547, 0.9894], ["O", 0.6201, 0.8671, 0.1004], ["O", 0.6067, 0.2701, 0.3946], ["O", 0.3791, 0.7502, 0.8728], ["Hf", 0.2438, 0.4523, 0.2137], ["Hf", 0.11, 0.2266, 0.042], ["O", 0.2454, 0.6293, 0.3039], ["O", 0.59, 0.6523, 0.2374], ["Hf", 0.1572, 0.2078, 0.4096], ["O", 0.0797, 0.4141, 0.1369], ["O", 0.3672, 0.2842, 0.7495], ["Hf", 0.6121, 0.8771, 0.2907], ["O", 0.7535, 0.7866, 0.3757], ["O", 0.9845, 0.9251, 0.3437], ["O", 0.1791, 0.8931, 0.8819], ["O", 0.0939, 0.03, 0.12], ["O", 0.8528, 0.4404, 0.3834], ["O", 0.9911, 0.2195, 0.3175], ["O", 0.2204, 0.9732, 0.3348], ["O", 0.7633, 0.9656, 0.5947], ["Pr", 0.9214, 0.8189, 0.5457], ["Hf", 0.3602, 0.4263, 0.8714], ["O", 0.4412, 0.8049, 0.3627], ["O", 0.9911, 0.9462, 0.7197], ["Hf", 0.2127, 0.7179, 0.9586], ["Hf", 0.8993, 0.3904, 0.1933], ["O", 0.5657, 0.9829, 0.453], ["O", 0.1015, 0.164, 0.5911], ["Hf", 0.5868, 0.9442, 0.6643], ["Hf", 0.057, 0.4754, 0.8152], ["O", 0.2382, 0.5708, 0.7879], ["O", 0.8674, 0.9774, 0.0669], ["Hf", 0.6493, 0.5936, 0.6875], ["O", 0.4772, 0.5377, 0.7516], ["O", 0.9136, 0.4652, 0.9557], ["O", 0.7411, 0.0487, 0.2955], ["O", 0.697, 0.4037, 0.6777], ["O", 0.5492, 0.7495, 0.6293], ["Pr", 0.5371, 0.2645, 0.1784], ["O", 0.1736, 0.3534, 0.9009], ["O", 0.0372, 0.7664, 0.0856], ["O", 0.0342, 0.6841, 0.3903], ["Hf", 0.6999, 0.1305, 0.4737], ["Pr", 0.5426, 0.6783, 0.9982], ["Hf", 0.8631, 0.4155, 0.5812], ["O", 0.9343, 0.3315, 0.7506], ["O", 0.8465, 0.8222, 0.8985], ["O", 0.0523, 0.1246, 0.873], ["O", 0.2699, 0.8273, 0.1224], ["O", 0.5034, 0.409, 0.9884]]}, "run_times": ["r²SCAN and HSE06 on the channel's crystal in our DFT code (4 atoms): 11 s on 16 vCPUs (Intel Xeon).", "melt, quench and vibrations of the glass with PET-MAD, 6 runs (87 atoms): 1,270 to 1,957 s each on 4 vCPUs (AMD EPYC).", "r²SCAN relaxation of the glass in our DFT code, 6 runs (87 atoms): 166 to 411 s each on 16 vCPUs (AMD EPYC, Intel Xeon).", "levels of the glass in our DFT code, once with HSE06 and twice with dielectric-dependent PBE0, 6 runs (87 atoms): 377 to 955 s each on 16 vCPUs (AMD EPYC, Intel Xeon).", "melt and quench of the insulator on the channel with PET-MAD, 10 runs (293 atoms): 583 to 1,650 s each on 16 vCPUs (AMD EPYC, Intel Xeon).", "r²SCAN relaxation of the stack in our DFT code, 10 runs (383 atoms): 547 to 2,046 s each on 16 vCPUs (AMD EPYC, Intel Xeon)."]}